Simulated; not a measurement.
{"material": "amorphous La₂Hf₂O₇", "defect": "Ti in place of Hf", "method": "These results are calculated by density functional theory, in the hybrid HSE06 unless a key names another functional. The film is modelled by 6 periodic cells, with no surface, which were chosen from 8 for a low energy and a wide gap. First the learned potential PET-MAD-S 1.6 quenched them from the melt at about 80 K/ps, with springs to keep hot anions from pairing. r²SCAN then aged each by keeping whichever of over 100 local disturbances lowered it, and r²SCAN+rVV10 relaxed it to zero stress. Plain r²SCAN then relaxed its atoms once more. Each site is a random Hf atom of a cell. The film only relaxes about the defect, and isn't melted or annealed with it, so an impurity that was there during growth may be bonded otherwise. Our plane-wave PAW DFT code relaxed each charge at fixed volume and spin, first in r²SCAN (500 eV) from distorted starts and from the neighbouring charges' structures, and then in HSE06 (450 eV) from the best of those, at Γ. Spin–orbit coupling and zero-point motion are left out. Charged cells have Kumagai and Oba's correction, and vertical levels that of Gake et al., both in our own code, with the film's dielectric constants from perturbation theory in r²SCAN, at Γ in one to three of its cells.", "known_error": "In our tests, mostly on vacancies, H and main-group guests in oxides and nitrides, a site's thermodynamic level in HSE06 moved by 0.05 eV in VASP at the same structures (root mean square), by 0.2 in a cell four times as large, and by 0.2 with 60% more starts, which moved a mean of six sites by 0.1. Most hardly moved, and a few by 1 eV or more. Those starts moved HSE06's vertical levels by 0.4 eV, and formation energies in both HSE06 and r²SCAN by 0.2, apart from two sites in Si₃N₄. Where we compared them, HSE06's gaps of such cells lay from about 1.5 eV under measured ones (SiO₂ and AlN) to about 1 over (Nb₂O₅), so whether a level near an edge is in a real film's gap isn't settled.", "check_against_measurements": "In HSE06, eleven vertical levels in amorphous oxides were 0.9 eV from measured absorption, photoemission and detrapping energies (root mean square), which misses our bar of 0.6, though an absorption also has the attraction that these leave out. The error in a change was 1.2 eV, against 2.1 for predicting none. HSE06's thermodynamic levels in two silicate glasses failed against redox potentials in melts: under 80% of pairs were in order, and changes were worse than predicting none. A melt compensates each charge and these cells don't, and the errors follow the defect's charge, by about 1 eV for each unit.", "definitions": "A level is the Fermi level at which two relaxed charges are equal in energy, whatever barrier lies between them. A vertical level keeps the atoms of its first charge, and has no attraction between electron and hole. Each method's edges are its own highest filled and lowest empty levels of the same cell with nothing added. They can be tail states, and they and the film's own traps can lie on the miscoordinated atoms that a fast quench leaves. U is the level at which a charge gains an electron less that at which it loses one. It is given only at sites where every carrier is on or beside the defect, and the spin on the Ti changes in both steps with no bond between anions made or broken, so its mean needn't be the difference of the mean levels. A carrier counts as spread if under about half of it lies in a sphere of 15 atoms' volume. So small a cell can't hold a shallow, hydrogen-like state. A state with no unpaired electron is spin-restricted. Each method has its own state of each charge, which is the lowest that it found, except that one with a spread carrier has to be 0.7 eV lower to count, and one with a carrier trapped elsewhere 0.5 eV. Charges that weren't tried can be lower, as the film itself can trap further carriers. A bond is any contact within 0.45 Å of the covalent radii's sum that no third atom bridges at over 80°. Formation energies have the Fermi level at the method's own valence edge, and exchange atoms with ω-Ti and hcp Hf. They leave out what the glass itself gained, where undoing the defect shows a gain. If the Ti held all the change, its formal valence would be the charge plus 4. An atom's spin or share is that in its Voronoi cell.", "charges_tried": ["+1", "0", "−1", "−2"], "site": "4 of 6", "place_angstrom": [11.78, 10.47, 8.44], "bonds_of_the_Hf_that_was_there_in_r2scan": "O at 2.00, O at 2.06, O at 2.07, O at 2.09, O at 2.12, O at 2.17 Å", "the_host_cells_atoms_by_number_of_bonds_in_r2scan": {"Hf": {"5": 1, "6": 17, "7": 2}, "La": {"6": 4, "7": 8, "8": 8}, "O": {"3": 20, "4": 45, "5": 5}}, "structure_before_relaxing_made_from_the_r2scan_host": {"lattice_angstrom": [[12.115, -0.033, -0.214], [-0.045, 11.335, 0.431], [-0.214, 0.438, 11.78]], "positions_angstrom": {"Hf1": [11.48, 3.93, 7.73], "Hf2": [9.58, 3.86, 5.01], "Hf3": [0.79, 9.04, 11.22], "Hf4": [2.85, 4.09, 6.02], "Hf5": [7.45, 6.61, 6.14], "Hf6": [3.9, 0.92, 6.34], "Hf7": [0.33, 4.53, 2.94], "Hf8": [9.49, 1.21, 7.01], "Hf9": [3.72, 2.42, 3.08], "Hf10": [0.78, 6.91, 5.06], "Hf11": [2.95, 10.09, 8.84], "Hf12": [5.0, 4.72, 8.55], "Hf13": [10.8, 7.06, 7.2], "Hf14": [3.25, 10.85, 0.73], "Hf15": [1.59, 2.28, 0.96], "Hf16": [5.7, 8.06, 9.37], "Hf17": [6.61, 2.56, 7.28], "Hf18": [8.45, 10.87, 1.61], "Hf19": [7.06, 6.31, 0.39], "La20": [6.86, 10.0, 6.96], "La21": [9.32, 9.34, 10.6], "La22": [10.02, 10.01, 4.84], "La23": [6.19, 8.54, 3.3], "La24": [4.07, 7.78, 6.28], "La25": [6.25, 0.02, 9.93], "La26": [6.33, 4.81, 3.33], "La27": [10.46, 1.84, 10.33], "La28": [0.29, 1.5, 4.88], "La29": [9.88, 6.97, 2.95], "La30": [3.67, 7.39, 0.85], "La31": [7.24, 1.2, 3.9], "La32": [8.31, 4.99, 9.38], "La33": [9.49, 2.85, 1.51], "La34": [5.47, 3.1, 11.91], "La35": [1.91, 6.31, 9.0], "La36": [11.8, 10.57, 1.74], "La37": [2.81, 10.19, 4.06], "La38": [11.21, 5.88, 11.34], "La39": [2.29, 2.3, 9.07], "O40": [7.58, 1.0, 8.11], "O41": [5.24, 6.16, 1.79], "O42": [2.29, 2.12, 6.02], "O43": [8.21, 2.67, 5.99], "O44": [6.75, 4.71, 7.19], "O45": [4.05, 3.92, 4.35], "O46": [6.97, 4.8, 12.55], "O47": [9.63, 3.07, 8.34], "O48": [9.87, 9.27, 2.55], "O49": [8.52, 11.35, 6.06], "O50": [7.59, 1.73, 12.24], "O51": [6.16, 7.61, 7.41], "O52": [1.59, 9.38, 1.24], "O53": [10.88, 2.55, 6.19], "O54": [3.54, 2.99, 1.12], "O55": [4.48, 3.05, 7.15], "O56": [9.78, 11.3, 12.07], "O57": [3.11, 10.34, 6.75], "O58": [7.2, 10.55, 3.19], "O59": [10.81, 5.15, 6.13], "O60": [11.02, 7.76, 5.17], "O61": [11.36, 5.74, 8.77], "O62": [7.73, 6.93, 2.14], "O63": [3.67, 7.91, 8.76], "O64": [8.89, 6.51, 7.61], "O65": [11.16, 8.19, 11.64], "O66": [5.08, 9.94, 8.79], "O67": [8.05, 8.41, 5.41], "O68": [10.08, 0.16, 8.59], "O69": [0.92, 4.24, 1.02], "O70": [11.79, 10.57, 10.49], "O71": [5.17, 9.45, 5.15], "O72": [1.14, 8.99, 9.14], "O73": [6.03, 5.98, 9.76], "O74": [3.68, 5.57, 7.15], "O75": [4.15, 9.44, 2.09], "O76": [1.37, 4.11, 7.54], "O77": [9.55, 0.65, 2.72], "O78": [3.93, 0.82, 4.26], "O79": [6.22, 3.16, 9.29], "O80": [11.11, 11.31, 6.64], "O81": [1.38, 11.53, 8.6], "O82": [5.44, 8.06, 11.37], "O83": [8.5, 6.93, 11.04], "O84": [0.31, 10.76, 4.24], "O85": [9.7, 4.05, 11.02], "O86": [10.61, 5.0, 1.75], "O87": [2.54, 0.59, 1.94], "O88": [2.93, 9.93, 10.95], "O89": [0.16, 6.55, 3.17], "O90": [1.44, 4.99, 4.81], "O91": [0.82, 7.02, 7.06], "O92": [1.57, 7.12, 11.24], "O93": [8.52, 5.58, 4.7], "O94": [7.6, 9.7, 0.21], "O95": [7.38, 9.25, 9.27], "O96": [3.92, 0.7, 8.39], "O97": [11.09, 3.34, 3.69], "O98": [11.78, 1.6, 0.8], "O99": [5.69, 2.5, 2.6], "O100": [1.88, 1.43, 11.23], "O101": [4.89, 11.77, 0.14], "O102": [10.6, 8.78, 8.16], "O103": [5.83, 6.6, 4.84], "O104": [2.37, 7.94, 4.63], "O105": [1.59, 2.78, 3.08], "O106": [3.48, 4.38, 9.75], "O107": [12.21, 2.99, 9.39], "O108": [5.9, 1.05, 6.05], "O109": [8.31, 3.3, 3.45], "Ti110": [11.78, 10.47, 8.44]}}, "gap_in_hse06_ev": 5.4, "gap_in_r2scan_ev": 4.3, "levels": [{"charges": "+1/0", "above_valence_edge_in_hse06_ev": 0.64, "below_conduction_edge_in_hse06_ev": 4.76, "above_valence_edge_in_r2scan_ev": 0.01, "notes_on_hse06": ["Here the spin changes on the atoms beside the Ti, and hardly on the Ti itself."]}, {"charges": "0/−1", "above_valence_edge_in_hse06_ev": 3.95, "below_conduction_edge_in_hse06_ev": 1.45, "above_valence_edge_in_r2scan_ev": 3.39}, {"charges": "−1/−2", "above_valence_edge_in_hse06_ev": 4.77, "below_conduction_edge_in_hse06_ev": 0.64, "above_valence_edge_in_r2scan_ev": 4.36, "notes_on_hse06": ["Here a carrier lies mainly on the film's atoms beyond the defect's first neighbours at charge −2, in a trap that the film has anyway or that the defect made."]}], "vertical_levels": [{"from_charge": "+1", "to_charge": "0", "above_valence_edge_in_hse06_ev": 2.14, "below_conduction_edge_in_hse06_ev": 3.26}, {"from_charge": "0", "to_charge": "−1", "above_valence_edge_in_hse06_ev": 5.3, "below_conduction_edge_in_hse06_ev": 0.1}, {"from_charge": "−1", "to_charge": "0", "above_valence_edge_in_hse06_ev": 2.6, "below_conduction_edge_in_hse06_ev": 2.8}], "gained_by_the_glass_itself_in_hse06_ev": 0.58, "gained_by_the_glass_itself_in_r2scan_ev": 0.63, "states_in_hse06": [{"charge": "+1", "unpaired_electrons": 1, "carriers": "on or beside the defect", "lowest_of_the_charges_tried_at_fermi_levels": "below 0.64 eV", "formation_energy_in_r2scan_ev": 0.87, "correction_included_in_hse06_ev": -0.06, "bonds_of_the_added_Ti": "O at 1.80, O at 1.81, O at 1.88, O at 1.97, O at 2.02 Å", "atoms_with_most_spin": [{"atom": "O70", "spin": 0.69, "from_the_added_atom_angstrom": 2.0, "bonds": "Ti at 2.02, Hf at 2.10, La at 2.76, La at 3.03 Å"}, {"atom": "O72", "spin": 0.23, "from_the_added_atom_angstrom": 2.0, "bonds": "Ti at 1.97, Hf at 2.10, Hf at 2.19 Å"}], "other_minima": [{"uncorrected_energy_over_this_in_hse06_ev": 0.46, "unpaired_electrons": 1}], "unpaired_electrons_tried_in_either_method": [1], "starts": {"HSE06": 4, "r²SCAN": 13}, "largest_force_ev_per_angstrom": 0.02, "relaxed_positions_of_atoms_that_moved_over_0.15_angstrom": {"Hf1": [11.47, 3.81, 7.6], "Hf9": [3.6, 2.32, 3.01], "Hf10": [0.75, 6.92, 5.21], "Hf11": [3.11, 9.95, 8.89], "Hf15": [1.54, 2.67, 0.68], "Hf18": [8.62, 10.87, 1.64], "La25": [6.49, 0.08, 10.08], "La27": [10.77, 1.91, 10.3], "La35": [1.95, 6.07, 9.04], "La36": [11.93, 10.83, 1.83], "La38": [11.39, 5.79, 11.32], "La39": [2.18, 2.42, 9.2], "O42": [2.17, 2.12, 6.16], "O53": [10.76, 2.52, 6.06], "O56": [9.98, 11.36, 12.03], "O61": [11.26, 5.58, 8.75], "O65": [11.22, 8.19, 11.44], "O66": [5.16, 10.07, 8.98], "O68": [9.91, -0.04, 8.62], "O69": [1.16, 4.66, 1.25], "O70": [11.85, 10.76, 10.32], "O72": [1.03, 9.73, 9.1], "O78": [3.67, 0.85, 4.38], "O80": [11.21, 11.25, 6.8], "O81": [-0.08, 13.37, 9.03], "O87": [2.72, 0.52, 1.99], "O89": [0.08, 6.6, 3.36], "O91": [0.78, 7.05, 7.24], "O92": [1.61, 7.27, 11.05], "O94": [7.75, 9.67, 0.26], "O96": [3.37, 0.62, 8.39], "O98": [11.83, 1.83, 0.86], "O107": [12.84, 3.81, 10.48], "Ti110": [11.38, 10.41, 8.39]}}, {"charge": "0", "unpaired_electrons": 0, "lowest_of_the_charges_tried_at_fermi_levels": "above 0.64 eV and below 3.95 eV", "formation_energy_in_r2scan_ev": 0.88, "bonds_of_the_added_Ti": "O at 1.82, O at 1.85, O at 1.95, O at 1.95, O at 1.96 Å", "other_minima": [{"uncorrected_energy_over_this_in_hse06_ev": 0.25, "unpaired_electrons": 0}], "unpaired_electrons_tried_in_either_method": [0], "starts": {"HSE06": 4, "r²SCAN": 14}, "largest_force_ev_per_angstrom": 0.009, "relaxed_positions_of_atoms_that_moved_over_0.15_angstrom": {"Hf1": [11.48, 3.8, 7.61], "Hf3": [0.77, 9.18, 11.12], "Hf9": [3.59, 2.33, 3.02], "Hf10": [0.74, 6.92, 5.22], "Hf11": [3.08, 9.92, 8.85], "Hf15": [1.53, 2.66, 0.69], "La25": [6.46, 0.05, 10.05], "La27": [10.82, 1.83, 10.28], "La35": [1.96, 6.09, 9.04], "La36": [11.88, 10.79, 1.8], "La38": [11.39, 5.81, 11.33], "La39": [2.21, 2.43, 9.21], "O42": [2.17, 2.13, 6.15], "O52": [1.49, 9.48, 1.15], "O53": [10.77, 2.53, 6.06], "O56": [9.85, 11.49, 12.12], "O60": [10.98, 7.78, 5.33], "O61": [11.24, 5.57, 8.76], "O66": [5.16, 10.07, 8.94], "O68": [9.88, -0.03, 8.6], "O69": [1.15, 4.66, 1.26], "O70": [11.68, 10.65, 10.37], "O71": [5.05, 9.42, 5.0], "O72": [1.07, 9.58, 8.96], "O78": [3.65, 0.85, 4.37], "O80": [11.22, 11.25, 6.83], "O81": [-0.04, 13.36, 9.02], "O87": [2.74, 0.54, 1.97], "O89": [0.07, 6.6, 3.36], "O91": [0.77, 7.02, 7.24], "O92": [1.57, 7.27, 11.02], "O96": [3.32, 0.6, 8.37], "O98": [11.83, 1.81, 0.88], "O100": [1.71, 1.36, 11.27], "O101": [4.83, 11.77, -0.04], "O104": [2.29, 7.97, 4.77], "O107": [12.85, 3.82, 10.49], "Ti110": [11.46, 10.38, 8.45]}}, {"charge": "−1", "unpaired_electrons": 1, "carriers": "on or beside the defect", "lowest_of_the_charges_tried_at_fermi_levels": "above 3.95 eV and below 4.77 eV", "formation_energy_in_r2scan_ev": 4.27, "correction_included_in_hse06_ev": 0.2, "bonds_of_the_added_Ti": "O at 1.96, O at 1.98, O at 1.99, O at 2.06, O at 2.08 Å", "atoms_with_most_spin": [{"atom": "Ti110", "spin": 0.88}], "unpaired_electrons_tried_in_either_method": [1], "starts": {"HSE06": 3, "r²SCAN": 16}, "largest_force_ev_per_angstrom": 0.013, "relaxed_positions_of_atoms_that_moved_over_0.15_angstrom": {"Hf1": [11.47, 3.83, 7.59], "Hf3": [0.79, 9.17, 11.14], "Hf6": [3.77, 0.9, 6.41], "Hf9": [3.58, 2.32, 3.03], "Hf10": [0.71, 6.9, 5.25], "Hf11": [3.08, 9.9, 8.88], "Hf15": [1.54, 2.69, 0.67], "La25": [6.49, 0.06, 10.02], "La27": [10.8, 1.84, 10.25], "La35": [1.95, 6.13, 9.07], "La36": [11.88, 10.78, 1.77], "La38": [11.36, 5.84, 11.34], "La39": [2.2, 2.45, 9.19], "O42": [2.14, 2.14, 6.24], "O50": [7.5, 1.69, 12.36], "O53": [10.76, 2.55, 6.06], "O56": [9.86, 11.52, 12.12], "O60": [10.98, 7.8, 5.34], "O61": [11.21, 5.59, 8.77], "O66": [5.17, 10.06, 8.96], "O68": [9.86, 0.1, 8.66], "O69": [1.12, 4.66, 1.26], "O70": [11.79, 10.72, 10.44], "O71": [5.04, 9.43, 5.01], "O72": [1.14, 9.41, 9.06], "O73": [6.14, 6.03, 9.66], "O76": [1.38, 4.23, 7.68], "O78": [3.47, 0.85, 4.43], "O81": [-0.03, 13.37, 8.99], "O87": [2.83, 0.54, 1.98], "O89": [0.06, 6.59, 3.38], "O91": [0.77, 7.02, 7.25], "O92": [1.59, 7.25, 11.09], "O96": [3.28, 0.58, 8.39], "O98": [11.85, 1.81, 0.87], "O101": [4.88, 11.76, -0.04], "O102": [10.63, 8.76, 8.33], "O104": [2.26, 7.95, 4.79], "O107": [12.86, 3.84, 10.48], "Ti110": [11.57, 10.51, 8.48]}}, {"charge": "−2", "unpaired_electrons": 2, "carriers": "some trapped elsewhere in the film", "lowest_of_the_charges_tried_at_fermi_levels": "above 4.77 eV", "formation_energy_in_r2scan_ev": 8.63, "correction_included_in_hse06_ev": 0.51, "bonds_of_the_added_Ti": "O at 1.96, O at 1.97, O at 1.99, O at 2.07, O at 2.09 Å", "atoms_with_most_spin": [{"atom": "Ti110", "spin": 0.88}, {"atom": "La30", "spin": 0.32, "from_the_added_atom_angstrom": 6.3, "bonds": "O at 2.30, O at 2.42, O at 2.45, O at 2.55, O at 2.72 Å"}, {"atom": "La23", "spin": 0.13, "from_the_added_atom_angstrom": 7.8, "bonds": "O at 2.21, O at 2.24, O at 2.47, O at 2.60, O at 2.61, O at 2.88 Å"}], "other_minima": [{"uncorrected_energy_over_this_in_hse06_ev": 0.16, "unpaired_electrons": 2}, {"uncorrected_energy_over_this_in_hse06_ev": 0.61, "unpaired_electrons": 0, "carriers": "on or beside the defect"}], "unpaired_electrons_tried_in_either_method": [0, 2], "starts": {"HSE06": 3, "r²SCAN": 23}, "largest_force_ev_per_angstrom": 0.013, "relaxed_positions_of_atoms_that_moved_over_0.15_angstrom": {"Hf1": [11.49, 3.8, 7.6], "Hf6": [3.74, 0.87, 6.38], "Hf7": [0.3, 4.61, 3.08], "Hf9": [3.55, 2.26, 3.02], "Hf10": [0.6, 6.87, 5.34], "Hf11": [3.12, 9.87, 8.91], "Hf12": [5.14, 4.79, 8.51], "Hf13": [10.72, 7.02, 7.44], "Hf15": [1.5, 2.68, 0.67], "Hf16": [5.87, 8.15, 9.38], "Hf19": [7.13, 6.05, 0.22], "La25": [6.54, 0.24, 10.11], "La26": [6.06, 4.85, 3.32], "La27": [10.88, 1.76, 10.24], "La29": [9.76, 6.95, 2.82], "La30": [3.83, 7.18, 0.7], "La32": [8.48, 4.81, 9.51], "La34": [5.39, 3.26, 11.94], "La35": [1.98, 6.1, 9.1], "La36": [11.83, 10.73, 1.75], "La37": [2.82, 10.01, 3.87], "La38": [11.41, 5.87, 11.34], "La39": [2.27, 2.45, 9.23], "O40": [7.48, 0.99, 7.97], "O41": [5.33, 5.28, 1.09], "O42": [2.11, 2.14, 6.23], "O44": [6.63, 4.7, 6.98], "O45": [3.98, 3.76, 4.42], "O46": [7.38, 4.54, 11.89], "O50": [7.44, 1.62, 12.18], "O51": [6.15, 7.77, 7.35], "O52": [1.55, 9.53, 1.24], "O53": [10.76, 2.54, 6.05], "O55": [4.42, 2.93, 7.24], "O56": [9.83, 11.46, 12.11], "O57": [3.37, 10.17, 6.88], "O60": [10.92, 7.83, 5.49], "O61": [11.18, 5.52, 8.81], "O62": [7.52, 6.64, 2.1], "O66": [5.19, 10.1, 9.14], "O68": [9.86, 0.08, 8.67], "O69": [1.09, 4.65, 1.3], "O71": [4.91, 9.37, 4.83], "O72": [1.17, 9.39, 9.08], "O73": [6.21, 6.06, 9.66], "O75": [4.24, 9.4, 1.88], "O76": [1.4, 4.22, 7.71], "O78": [3.32, 0.77, 4.42], "O79": [6.34, 3.21, 9.16], "O81": [0.02, 13.37, 9.0], "O82": [5.61, 7.99, 11.4], "O85": [9.98, 3.92, 11.0], "O87": [2.88, 0.52, 1.95], "O89": [-0.1, 6.56, 3.48], "O91": [0.72, 6.96, 7.35], "O92": [1.64, 7.23, 11.15], "O95": [7.52, 9.27, 9.16], "O96": [3.2, 0.55, 8.33], "O98": [11.84, 1.75, 0.88], "O100": [1.73, 1.39, 11.27], "O101": [4.8, 11.93, -0.16], "O102": [10.64, 8.71, 8.46], "O104": [2.09, 8.03, 4.94], "O106": [3.7, 4.41, 9.8], "O107": [12.98, 3.91, 10.48], "O108": [5.74, 1.02, 5.95], "O109": [8.2, 3.44, 3.36], "Ti110": [11.58, 10.46, 8.51]}}]}